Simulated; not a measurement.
{"formula": "Zr2NiP", "space_group": "Amm2", "property": "plasma frequency and Fermi velocity", "method": {"name": "r²SCAN", "program": "The DFT code and BoltzTraP2 26.3.1", "known_error": "In our tests on 28 metals, its plasma frequencies missed the measured ones by 13% in the median and were mostly too high, most of all in the magnets Fe and FeSn, at 1.7 and 2.6 times the measured."}, "notes": ["BoltzTraP2 interpolated the bands from 496 irreducible k-points. The sums over the Fermi surface are at 300 K, without spin–orbit coupling. The plasma frequency is Drude's, unscreened. All electrons are taken to have one mean free path λ, which isn't calculated. Correlations that make electrons heavier are left out."], "caution": "The crystal's structure or ground state is in some doubt; see the notes after the results.", "structure": {"cell": {"a": 3.668, "b": 3.671, "c": 9.917}, "sites": [["Zr", "2a", 0, 0, 0], ["Zr", "2b", 0.5, 0, 0.2941], ["Ni", "2a", 0, 0, 0.715], ["P", "2b", 0.5, 0, 0.5753]], "relaxed_in": "r²SCAN", "starting_structure": "a calculated one from the Alexandria database"}, "values": {"plasma_frequency_eV": 3.24, "rms_fermi_velocity_1e5_m_per_s": 3.13, "resistivity_times_mean_free_path_1e-16_ohm_m2": 15.1, "lowest_plasma_frequency_eV": 2.5, "highest_plasma_frequency_eV": 4.0, "resistivity_times_mean_free_path_along_best_axis_1e-16_ohm_m2": 10.3, "resistivity_times_mean_free_path_along_worst_axis_1e-16_ohm_m2": 24.4}, "ground_state": {"method": "r²SCAN", "program": "dft", "energy_above_hull_meV_per_atom": 17, "magnetic_order": "none"}, "notes_on_the_results": {"notes": ["The plasma frequency is 4.00 eV along a, 3.04 along b and 2.50 along c, with a root mean square of 3.24. On their own k-mesh, these sums have 0.68 states per eV and atom at the Fermi level.", "The resistivity times λ is 10.3 × 10⁻¹⁶ Ω m² along a, 16.6 along b and 24.4 along c, with a harmonic mean of 15.1.", "The remaining notes are on the crystal's structure and ground state.", "The crystal lies 17 meV per atom above another structure of this formula, one from the Materials Project in space group P2_1/m."]}, "run_times": {"this_property": ["r²SCAN single point with band energies, 3 runs (4 atoms, 672 k-points): from 15 s (bands at 192 k-points) to 19 s (bands at 496 k-points) on 4 vCPUs (Intel Xeon), summing to 51 s.", "BoltzTraP2, band interpolation and Boltzmann transport, 2 runs (4 atoms, 3 bands): 3 s (192 irreducible k-points) and 4 s (496 irreducible k-points) on 4 vCPUs (AMD EPYC).", "Together these used 3.9 vCPU-minutes."]}}